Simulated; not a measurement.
{"formula": "BS", "space_group": "R-3m", "property": "effective masses", "method": {"name": "r²SCAN+rVV10 without spin–orbit coupling or phonons, as the bare bands' conductivity masses, averaged over each edge's carriers at 300 K", "program": "The DFT code and BoltzTraP2 26.3.1", "known_error": "In our tests against HSE06 with spin–orbit coupling, r²SCAN's mean masses were 8% off for the electrons of 12 semiconductors and 13% off for the holes of nine, which were mostly too light."}, "notes": ["A carrier's mass is the harmonic mean over directions.", "The distance to the next band is the least at one k-point, among the states within 0.1 eV of the edge.", "Coordinates of k are in the reciprocal axes of the conventional cell.", "The remaining notes are on the crystal's structure and ground state.", "The gap in r²SCAN+rVV10 is typically 20 to 30% too narrow, by our tests."], "structure": {"cell": {"a": 3.05, "c": 20.446}, "sites": [["B", "6c", 0, 0, 0.0415], ["S", "6c", 0, 0, 0.251]], "relaxed_in": "r²SCAN+rVV10", "starting_structure": "a calculated one from the Open Quantum Materials Database"}, "values": {"electron_mass_mₑ": 0.45, "electron_masses_by_direction_mₑ": {"in the ab plane": 0.35, "along c": 1.1}, "electron_density_of_states_mass_mₑ": 2.8, "effective_density_of_conduction_states_at_300_K_per_cm3": 1.2e+20, "conduction_bottom_at": "near k = (0, 0.33, 0.47)", "distance_to_the_next_conduction_band_eV": 0.48, "hole_mass_mₑ": 0.6, "hole_masses_by_direction_mₑ": {"in the ab plane": 1.7, "along c": 0.26}, "hole_density_of_states_mass_mₑ": 0.93, "effective_density_of_valence_states_at_300_K_per_cm3": 2.2e+19, "valence_top_at": "zone-boundary point k = (0, 0, 1.5)", "distance_to_the_next_valence_band_eV": 1.72}, "measured": ["Measured: hole mass 0.93 m_e (in the basal plane, 295 K, micro-ARPES)."], "ground_state": {"method": "r²SCAN+rVV10", "program": "dft", "energy_above_hull_meV_per_atom": 0, "magnetic_order": "none"}, "notes_on_the_results": {"notes": ["The remaining notes are on the crystal's structure and ground state.", "The crystal's relaxation began in space group C2/m with 4 atoms in the primitive cell, and ended within 0.03 Å of the higher symmetry of space group R-3m."]}, "run_times": {"this_property": ["r²SCAN+rVV10 single point with band energies, 6 runs (4 atoms, 200 k-points): from 5 s (bands at 104 k-points) to 7 s (bands at 320 k-points) on 4 vCPUs (AMD EPYC), summing to 37 s.", "BoltzTraP2, band interpolation and Boltzmann transport (4 atoms, 3 bands, 588 irreducible k-points): 9 s on 4 vCPUs (AMD EPYC).", "Together these used 3.1 vCPU-minutes."]}}